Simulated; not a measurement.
{"formula": "CsEuTaS4", "space_group": "P2_1/m", "property": "electric field gradients and quadrupole couplings", "method": {"name": "r²SCAN+rVV10", "program": "dft", "known_error": "In our tests on 74 crystals, none a known magnet or with a U, 83 quadrupole couplings lay typically 10% from the measured ones, but small ones can be far off, and in four salts with nearly degenerate d orbitals Fe's Mössbauer splittings were mostly 1.6 to 3 times too large."}, "notes": ["The gradients are for atoms at rest. Vzz is the tensor's principal value of largest size. A coupling is the size of eQVzz/h, for the isotope's tabulated quadrupole moment Q (Stone, IAEA, INDC(NDS)-0833, 2021). A site's number counts its element's sites in the structure's order.", "Spin–orbit coupling is left out, which can move the gradients at and beside Eu and Ta. In our tests it moved some heavy elements' by next to nothing, and Bi's in Bi₂Se₃ by over half.", "We haven't compared a gradient at Eu with measurement, so the known error doesn't cover it.", "The gradients are those of the magnetic state, whose order, uneven filling of the orbitals or slight distortion can give a site a gradient or an asymmetry that the structure's symmetry forbids. Where it makes a site's atoms differ, the largest is given. An NQR line leaves out the hyperfine field of that order, which would split it.", "The remaining notes are on the crystal's structure and ground state.", "r²SCAN can make the volume of a compound of divalent Eu 5% too small.", "r²SCAN puts europium's filled 4f states too high, so the real gap may be much wider than r²SCAN's.", "With spin–orbit coupling a gap in r²SCAN+rVV10 is usually too narrow, so it needn't be nearer the real one than the gap without.", "r²SCAN+rVV10 can choose the wrong magnetic order, or give one to a crystal that really has none."], "caution": "The crystal's structure or ground state is in some doubt; see the notes after the results.", "values": {"sites": {"Cs": {"Vzz_1e21_V_per_m2": 4.58, "asymmetry": 0.71, "isotope": "133Cs", "quadrupole_coupling_size_MHz": 0.38, "highest_NQR_line_MHz": 0.077}, "Eu": {"Vzz_1e21_V_per_m2": 8.66, "asymmetry": 0.59, "isotope": "151Eu", "quadrupole_coupling_size_MHz": 189, "highest_NQR_line_MHz": 53.5}, "Ta": {"Vzz_1e21_V_per_m2": -11.6, "asymmetry": 0.55, "isotope": "181Ta", "quadrupole_coupling_size_MHz": 891, "highest_NQR_line_MHz": 185}, "S1": {"Vzz_1e21_V_per_m2": 1.56, "asymmetry": 0.48, "Vzz_axis": "at 79° to its shortest bond (to Ta)", "isotope": "33S", "quadrupole_coupling_size_MHz": 2.62, "highest_NQR_line_MHz": 1.36}, "S2": {"Vzz_1e21_V_per_m2": -1.8, "asymmetry": 0.73, "Vzz_axis": "at 13° to its shortest bond (to Ta)", "isotope": "33S", "quadrupole_coupling_size_MHz": 3.01, "highest_NQR_line_MHz": 1.63}, "S3": {"Vzz_1e21_V_per_m2": -1.27, "asymmetry": 0.62, "Vzz_axis": "at 12° to its shortest bond (to Ta)", "isotope": "33S", "quadrupole_coupling_size_MHz": 2.14, "highest_NQR_line_MHz": 1.13}}}, "structure": {"cell": {"a": 6.81, "b": 6.882, "c": 9.465, "beta": 108.49}, "sites": [["Cs", "2e", 0.2244, 0.25, 0.4364], ["Eu", "2e", 0.2724, 0.25, 0.9536], ["Ta", "2e", 0.7117, 0.25, 0.8276], ["S", "2e", 0.9115, 0.25, 0.6754], ["S", "2e", 0.9161, 0.25, 0.0679], ["S", "4f", 0.5081, 0.008, 0.2112]], "relaxed_in": "r²SCAN+rVV10", "starting_structure": "a guess, made by putting other elements into another crystal's structure, and relaxing or resizing it with learned potentials"}, "ground_state": {"method": "r²SCAN+rVV10", "program": "dft", "energy_above_hull_meV_per_atom": 21, "magnetic_order": "ferromagnetic", "kind_of_order_is_decided_in_this_method": false}, "notes_on_the_results": {"notes": ["By Löwdin's projections, S1's p orbital along the axis of Vzz holds 1.55 electrons, and the two across it 1.54 each on average; S2's p orbital along the axis of Vzz holds 1.49 electrons, and the two across it 1.55 each on average; S3's p orbital along the axis of Vzz holds 1.49 electrons, and the two across it 1.55 each on average. These counts move charge from anions to cations, so they compare only between sites with like neighbours, and to about 0.03 electron. In our tests an imbalance of under 0.2 electron followed the gradient poorly.", "The remaining notes are on the crystal's structure and ground state.", "The magnetic order is undecided, since the lowest states are too close to rank with confidence."]}, "run_times": {"this_property": ["r²SCAN+rVV10 single point with electric field gradients (14 atoms, 120 k-points, spin-polarised): 67 s on 16 vCPUs (Intel Xeon).", "r²SCAN+rVV10 single point (14 atoms, 120 k-points, spin-polarised): 93 s on 16 vCPUs (Intel Xeon).", "Together these used 43 vCPU-minutes."]}}